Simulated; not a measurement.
{"what": "The least recoil energy that knocks Nb off a surface, as in sputtering and in the ion step of plasma atomic layer etching", "surface": "bare NbN(100)", "kick": "It's given to the Nb atom, along the outward normal.", "series": "Other records change the material, its ending, the modifier, its coverage, the kicked atoms or the angle.", "method": "Born–Oppenheimer molecular dynamics in plane-wave PAW DFT, with r²SCAN in VASP, a cutoff of 400 eV and no dipole correction. It has a shifted 2×2 mesh, Gaussian smearing of 0.2 eV, whose free energy it follows, and the PAW files N and Nb_pv.", "search": "The kicked atoms are given one common velocity, and the rest start still, at 0 K. Velocity Verlet moves them on VASP's forces, with no thermostat and a time step that keeps each move under about 0.1 Å. As bonds stretch, the electrons are solved again from spin-polarised starts, and a lower state is taken. A trial near the threshold then goes back to about where that state became the lower. The energy that it still gains is added to the outward motion of the kicked atoms and their ligands. A trial ends once the leading atom has turned back, or has come clear, with whatever it carries, by 2.5 Å more than the covalent radii's sum and at least 4 Å, or by 0.8 Å less once it's over the whole slab and pulled by under 0.2 eV/Å. One that does neither in 1.6 ps or 700 steps, or that nears the slab's next image, counts as not leaving. One that is clear counts as leaving if it has energy to spare. That is its kinetic energy along the normal, less the binding that remains and the numerical drift of the total energy, of which a hot molecule, or one with atoms that weren't kicked, is charged only its rise's share. The binding comes from the slab and the fragment calculated apart, each neutral and as it stands. Kicks are tried until one that takes it off and one that doesn't lie within 6%. That assumes that a stronger kick never does less, which can fail where the atom runs into others or can take them with it. Where that seemed likely, a weaker kick was tried too.", "limits": "This is one site and one direction, and counts only the first flight. What leaves is taken to be neutral, and the electrons stay in their lowest state that was found. Their total spin is free to change, which a real flight may be too quick for, and would then cost more. There are no vibrations, which would spread the threshold, and no spin–orbit coupling, which would lower it for a heavy open-shell atom. It isn't the ion energy at which sputtering begins, since an ion passes on only part of its energy, and that has to be turned outwards.", "check_against_measurements": "Three thresholds in r²SCAN were checked against electron-beam damage. A threshold's largest part is the energy to free an atom, which was checked by 24 elements' cohesive energies, without zero-point or spin–orbit terms. In r²SCAN those are a mean of 0.36 eV (6%) off, and the differences between elements 0.51 eV (25%), of which 94% have the right sign. The three thresholds meet the marks that were set beforehand, and those differences miss theirs, of 20%. Neither check has a surface of this sort, so it's unchecked.", "slab": "Nb₃₂N₃₂, over 78 Å². The slab was cut from the bulk crystal, with 4 atomic layers. The lowest 2 are held at the bulk's places. Its lattice is r²SCAN+rVV10's, from our DFT code. Its free atoms were relaxed in r²SCAN in VASP, to a largest force of 0.03 eV/Å.", "threshold_in_r²SCAN": {"eV": 8.96, "between_eV": [8.886, 9.375], "found": "where the spare energy vanishes, by interpolation", "the_Nb_leaves_just_above_it_as": "Nb", "ratio_to_the_frozen_removal_energy": 1.01}, "the_kicked_atoms": {"about": "In r²SCAN, before the kick. Bonds are judged by distance, up to 1.25 times the covalent radii's sum, but none is counted between a compound's cations, and only one for an H on a non-metal. Bader's charges scatter by about 0.1 e between like atoms.", "kicked_mass_Da": 92.9, "depth_of_the_Nb_under_the_highest_atom_Å": 0.35, "bonds_to_the_rest_Å": {"Nb–N": [2.12, 2.23, 2.23, 2.23, 2.23]}, "Bader_charges_e": {"the_kicked_Nb": 1.71, "mean_of_the_atoms_that_hold_it": {"N": -1.67}}}, "frozen_removal_energy": {"about": "The energy to take the kicked atoms far away with every atom frozen, theirs and the slab's, as single points on the r²SCAN structure. The slab and the free atoms are each neutral, and each the lowest that a few starting spins led to. The other methods start from r²SCAN's electronic states, and only rVV10 has long-range dispersion. Nothing relaxes, so it's more than a desorption energy.", "eV": {"r²SCAN": 8.85, "r²SCAN+rVV10": 9.27, "PBEsol": 10.52, "RPBE": 8.32}, "the_methods": "agree that it costs energy", "spread_eV": 2.2, "spread_%_of_r²SCAN's": 24.9, "moments_in_r²SCAN_μB": {"free Nb": 5, "the slab that is left": 0.03}}, "trials_in_r²SCAN": [{"kick_eV": 8.886, "outcome": "Nb comes clear, but would fall back", "after_fs": 282, "steps_calculated": 107, "highest_rise_Å": 4.33, "kinetic_energy_along_the_normal_eV": 0.09, "binding_that_remains_eV": 0.18, "spare_eV": -0.06, "gained_by_changes_of_spin_state_eV": 0.06, "drift_of_the_total_energy_%_of_the_kick": -0.3}, {"kick_eV": 9.375, "outcome": "Nb leaves", "after_fs": 213, "steps_calculated": 83, "highest_rise_Å": 4.42, "kinetic_energy_along_the_normal_eV": 0.54, "binding_that_remains_eV": 0.21, "spare_eV": 0.35, "drift_of_the_total_energy_%_of_the_kick": -0.3}, {"kick_eV": 12.69, "outcome": "Nb leaves", "after_fs": 136, "steps_calculated": 56, "highest_rise_Å": 4.78, "kinetic_energy_along_the_normal_eV": 3.66, "binding_that_remains_eV": 0.14, "spare_eV": 3.67, "gained_by_changes_of_spin_state_eV": 0.17, "drift_of_the_total_energy_%_of_the_kick": -1.2}], "least_energy_of_a_particle_that_could_give_the_kick": {"about": "By the kinematics of one elastic head-on collision, from the r²SCAN threshold. They hold only for one direct hit from behind the atom, as by an electron that has crossed a thin foil, and aren't thresholds for a plasma's ions.", "an_ion_eV": {"He": 56.6, "Ne": 15.3, "Ar": 10.7, "Kr": 8.98, "Xe": 9.23}, "an_electron_keV": 295.0}, "tests_of_the_method": {"The frozen removal energy in r²SCAN on a shifted 4×4 mesh": {"eV": 8.71, "difference_eV": -0.13, "difference_%": -1.5}}, "structure": {"about": "In Å, with atoms counted from 0.", "cell": [[8.805, 0.0, 0.0], [0.0, 8.805, 0.0], [0.0, 0.0, 20.6]], "symbols": ["Nb", "Nb", "Nb", "Nb", "Nb", "Nb", "Nb", "Nb", "N", "N", "N", "N", "N", "N", "N", "N", "Nb", "Nb", "Nb", "Nb", "Nb", "Nb", "Nb", "Nb", "N", "N", "N", "N", "N", "N", "N", "N", "Nb", "Nb", "Nb", "Nb", "Nb", "Nb", "Nb", "Nb", "N", "N", "N", "N", "N", "N", "N", "N", "Nb", "Nb", "Nb", "Nb", "Nb", "Nb", "Nb", "Nb", "N", "N", "N", "N", "N", "N", "N", "N"], "positions": [[2.201, 4.403, 2.0], [4.403, 6.604, 2.0], [2.201, 0.0, 2.0], [4.403, 2.201, 2.0], [6.604, 4.403, 2.0], [0.0, 6.604, 2.0], [6.604, 0.0, 2.0], [0.0, 2.201, 2.0], [4.403, 4.403, 2.0], [6.604, 6.604, 2.0], [4.403, 0.0, 2.0], [6.604, 2.201, 2.0], [0.0, 4.403, 2.0], [2.201, 6.604, 2.0], [0.0, 0.0, 2.0], [2.201, 2.201, 2.0], [4.403, 4.403, 4.201], [6.604, 6.604, 4.201], [4.403, 0.0, 4.201], [6.604, 2.201, 4.201], [0.0, 4.403, 4.201], [2.201, 6.604, 4.201], [0.0, 0.0, 4.201], [2.201, 2.201, 4.201], [6.604, 4.403, 4.201], [0.0, 6.604, 4.201], [6.604, 0.0, 4.201], [0.0, 2.201, 4.201], [2.201, 4.403, 4.201], [4.403, 6.604, 4.201], [2.201, 0.0, 4.201], [4.403, 2.201, 4.201], [6.603, 4.402, 6.606], [0.0, 6.603, 6.606], [6.603, 0.0, 6.606], [0.0, 2.201, 6.606], [2.201, 4.402, 6.606], [4.402, 6.604, 6.606], [2.201, 0.0, 6.606], [4.402, 2.201, 6.606], [-0.001, 4.402, 6.442], [2.201, 6.603, 6.442], [-0.001, -0.001, 6.442], [2.201, 2.201, 6.442], [4.402, 4.402, 6.442], [6.603, 6.603, 6.442], [4.402, -0.001, 6.442], [6.603, 2.201, 6.442], [0.001, 4.403, 8.561], [2.202, 6.604, 8.561], [0.001, 0.001, 8.561], [2.202, 2.202, 8.561], [4.403, 4.403, 8.561], [6.604, 6.604, 8.561], [4.403, 0.001, 8.561], [6.605, 2.202, 8.561], [2.202, 4.403, 8.911], [4.403, 6.604, 8.911], [2.202, 0.0, 8.911], [4.403, 2.202, 8.911], [6.604, 4.403, 8.911], [0.0, 6.604, 8.911], [6.604, 0.0, 8.911], [0.0, 2.202, 8.911]], "held_atoms": [0, 1, 2, 3, 4, 5, 6, 7, 8, 9, 10, 11, 12, 13, 14, 15, 16, 17, 18, 19, 20, 21, 22, 23, 24, 25, 26, 27, 28, 29, 30, 31], "kicked_atoms": [48], "direction_of_the_kick": [0, 0, 1], "moves_of_over_0.2_Å_by_the_end_of_the_trial_at_9.375_eV": {"Nb 48": [-0.04, 0.02, 4.42]}}, "run_times": ["r²SCAN relaxation in VASP (64 atoms): 1,365 s on 32 vCPUs (AMD EPYC).", "single point in VASP (r²SCAN), 7 runs (63 to 64 atoms): 197 to 976 s each on 32 vCPUs (AMD EPYC, Intel Xeon).", "single points of a free atom or molecule in VASP, in several spin states (r²SCAN) (1 atoms): 777 s on 16 vCPUs (Intel Xeon).", "a leg of a r²SCAN trajectory in VASP, 17 runs (64 atoms): 2,472 to 7,914 s each on 32 vCPUs (AMD EPYC, Intel Xeon).", "single points in VASP (r²SCAN, r²SCAN+rVV10, PBEsol, RPBE), 2 runs (63 to 64 atoms): 281 to 289 s each on 32 vCPUs (AMD EPYC, Intel Xeon).", "single points of a free atom or molecule in VASP, in several spin states (r²SCAN, r²SCAN+rVV10, PBEsol, RPBE) (1 atoms): 413 s on 16 vCPUs (AMD EPYC).", "r²SCAN single point in VASP, with Bader's charges by critic2 (64 atoms): 234 s on 32 vCPUs (AMD EPYC)."]}